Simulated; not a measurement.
{"material": "amorphous SiO₂/largely crystalline HfO₂ with an oxide layer of 50% Ba and 50% La", "family": "dipole layers between amorphous silica and largely crystalline hafnia", "design": {"dopant": "Ba", "codopant": "La", "share": 50}, "added_cations_1e14_per_cm2": {"Ba": 3.63, "La": 3.63}, "method": "Learned potentials made this structure. NEP89 quenched the two films, and PET-MAD relaxed them, and then, with every mass set to 25 u, melted the middle of the stack at 5000 K, held it at 3200 K for 4.5 ps, cooled it to 1400 K in 9 ps and then to 100 K, and relaxed it. r²SCAN at 500 eV (PAW, Γ point, dipole correction) then relaxed it for up to 12 steps, towards 0.12 eV/Å. Atoms tagged 0 stayed where the potentials put them, and those tagged 2 moved as one body. The undoped stacks' and crystalline oxides' values were calculated beforehand in the DFT code, with the same PAW files. A threshold shift is the vacuum step of a blank, which is the same stack with a layer of HfO₂, less this stack's.", "check_against_measurements": "This method missed its check: for six elements, differences between mean shifts were 0.32 V off, where 0.25 was allowed and predicting no change gives 0.44. That supports a large change's direction, and not its size. The other quantities are unchecked. No measured shift was compared for Ba.", "limits": "There is no silicon channel, gate metal or fixed charge, and the layer was put at the interface by hand. The potentials have no explicit long-range electrostatics. PET-MAD's energies favour large dipoles more than r²SCAN's do, so it probably exaggerates differences between layers. The slab's free faces can set its gap. The melt's height is fixed by an assumed volume for each oxide, which the added thickness mostly repeats.", "note": "This is one small glass. Its step scatters from glass to glass by 0.6 to 1.2 V, depending on the layer, so only the mean of many is a prediction. A state's shares are as the DFT code divides it among the atoms, and another division would give other shares.", "zero_of_the_shifts": "The blank only adds HfO₂ to HfO₂, which should shift nothing, yet its vacuum step lies 0.26 ± 0.05 V from that of the stack with no layer, for an unknown cause. So the zero of these shifts is unsure by about that much, and those from the blank were mostly more negative than the measured ones.", "threshold_shift_of_all_cells_V": {"mean": -1.017, "standard_error": 0.071, "cells": 128, "mean_from_the_stack_with_no_layer": -0.752}, "r2SCAN": {"vacuum_step_hafnia_less_silica_eV": -1.226, "slab_gap_eV": 3.577, "highest_filled_state_shares": {"O": 0.95, "Si": 0.0, "Hf": 0.05, "La": 0.0, "Ba": 0.0}, "lowest_empty_state_shares": {"O": 0.49, "Si": 0.0, "Hf": 0.46, "La": 0.05, "Ba": 0.0}, "threshold_shift_V": -0.449, "largest_force_left_eV_per_angstrom": 0.156, "dopants": {"Ba": {"effective_coordination_number": 6.16, "oxygen_bond_angstrom": 2.768, "share_of_its_oxygens_on_Si": 0.56, "share_of_its_oxygens_on_Hf": 0.6}, "La": {"effective_coordination_number": 4.88, "oxygen_bond_angstrom": 2.4, "share_of_its_oxygens_on_Si": 0.55, "share_of_its_oxygens_on_Hf": 0.6}}, "Si_O_Si_bridges": 40, "oxygens_on_one_Si": 16, "O_O_bonds": 0}, "structure_from_the_learned_potentials": {"cell_angstrom": [10.5, 10.5, 30.0], "elements": "O O O Si O O O Si Si Si O O O O Si O O O O O O O O O O Si Si O O O Si Si O Si O O Si O O O Si Si Si O Si O O Si O O O O O O O O Si O Si O O Si Si O Si O Si Si O Si O O O Hf O O Hf O O Hf O O O Hf O O Hf Hf Hf O O Hf Hf O O O Hf Hf O O O O O O O Hf O Hf Hf Hf O O O O O O O Hf O O Hf O O Hf O Hf O O O Hf Hf O Hf O O O O O O O O Hf Hf O La O O O O La Ba O La Ba Ba O O O Ba O O La", "tags": "100111011010110110000010100110101110001000001010011100100010110000110111221221111112122221112211212222122111121212221111221121111111212112222121111111111111111111", "positions_angstrom": [[6.476, 8.963, 12.252], [8.244, 7.063, 5.288], [1.873, 1.411, 7.107], [2.164, 4.528, 10.806], [10.394, 6.759, 13.604], [2.275, 6.089, 10.245], [1.326, 9.439, 7.376], [4.759, 1.986, 16.391], [10.345, 2.933, 9.629], [7.905, 9.722, 8.583], [7.081, 3.616, 12.514], [9.821, 8.393, 6.566], [4.536, 0.369, 16.516], [0.755, 1.012, 15.636], [4.308, 3.884, 6.496], [0.909, 0.242, 11.421], [5.836, 2.918, 10.258], [9.495, 9.501, 8.913], [7.973, 9.884, 5.372], [5.726, 4.216, 5.773], [7.394, 2.097, 5.64], [3.8, 10.243, 7.601], [8.719, 0.09, 15.394], [7.485, 3.846, 7.689], [7.447, 5.847, 9.534], [7.238, 3.66, 6.076], [0.405, 1.994, 6.856], [1.343, 3.473, 9.858], [4.621, 2.541, 12.781], [1.698, 5.361, 7.843], [3.595, 7.36, 15.168], [2.68, 9.256, 8.224], [3.715, 4.117, 10.608], [2.17, 9.715, 11.441], [9.762, 2.16, 10.922], [7.784, 0.582, 7.702], [1.443, 4.853, 6.312], [3.001, 4.612, 5.802], [6.536, 1.025, 11.93], [8.394, 4.509, 5.298], [8.338, 4.94, 8.547], [3.43, 1.327, 7.496], [1.965, 6.646, 8.782], [0.536, 7.417, 8.839], [7.21, 10.128, 11.463], [4.382, 4.26, 8.1], [9.429, 4.25, 9.535], [0.031, 8.687, 7.969], [7.431, 8.528, 7.544], [2.494, 9.458, 9.832], [3.442, 10.291, 12.168], [4.304, 8.358, 14.159], [0.649, 3.451, 6.219], [0.347, 5.81, 5.509], [6.947, 9.72, 9.863], [4.195, 2.248, 6.409], [9.213, 5.822, 5.824], [9.158, 5.789, 7.451], [5.994, 2.639, 11.921], [9.852, 1.128, 5.976], [5.11, 2.952, 17.666], [9.99, 0.838, 11.84], [8.248, 0.815, 6.148], [3.086, 7.684, 8.163], [8.273, 8.459, 6.129], [10.147, 2.132, 8.252], [0.936, 7.979, 13.614], [4.49, 3.28, 9.454], [3.798, 1.894, 8.969], [10.182, 0.282, 14.698], [1.629, 8.329, 12.176], [4.043, 5.808, 15.014], [9.244, 0.99, 22.437], [5.32, 9.827, 23.137], [4.552, 0.879, 19.409], [4.046, 2.684, 24.335], [5.52, 6.148, 22.825], [9.932, 2.409, 17.646], [9.574, 7.8, 22.003], [4.271, 3.246, 19.462], [9.148, 4.381, 14.407], [0.386, 6.202, 17.433], [0.234, 2.389, 20.791], [2.94, 7.71, 24.081], [5.498, 7.728, 19.077], [1.152, 4.36, 22.642], [5.414, 2.614, 22.795], [7.874, 0.948, 23.973], [0.482, 6.357, 22.625], [6.746, 10.02, 18.526], [9.58, 10.054, 17.953], [4.955, 9.318, 17.779], [2.7, 4.363, 23.944], [3.501, 9.665, 24.53], [8.995, 3.875, 22.172], [7.118, 6.927, 21.686], [0.081, 2.558, 22.902], [2.583, 0.513, 20.01], [6.119, 8.096, 23.626], [6.968, 5.935, 24.322], [3.906, 4.268, 22.299], [6.434, 4.333, 22.418], [5.991, 2.189, 15.358], [8.834, 9.469, 23.935], [1.245, 8.305, 23.172], [1.231, 4.038, 20.199], [0.717, 10.154, 20.55], [6.514, 0.685, 20.188], [9.914, 0.954, 19.253], [8.095, 7.569, 23.496], [3.714, 7.838, 16.743], [9.242, 2.617, 24.454], [1.948, 7.469, 14.823], [1.569, 2.693, 24.507], [1.67, 6.119, 24.386], [1.224, 0.702, 22.966], [7.32, 5.109, 19.216], [7.209, 8.282, 20.139], [8.11, 1.968, 19.632], [5.902, 2.733, 20.641], [10.331, 9.798, 22.373], [3.973, 7.738, 22.423], [8.32, 9.943, 20.551], [1.295, 2.624, 16.902], [6.257, 0.004, 24.712], [7.874, 3.777, 20.46], [8.327, 7.672, 18.567], [2.117, 3.752, 18.443], [5.757, 9.454, 21.115], [9.184, 5.869, 18.359], [10.156, 5.752, 15.483], [9.784, 4.574, 19.776], [8.006, 4.261, 23.82], [3.273, 2.498, 15.895], [6.537, 0.886, 22.408], [1.399, 6.061, 20.795], [8.518, 5.015, 16.723], [6.767, 2.7, 24.303], [9.398, 5.994, 23.832], [3.923, 0.888, 22.459], [4.125, 5.976, 24.344], [8.205, 9.04, 16.828], [2.799, 1.084, 24.105], [3.11, 9.234, 19.052], [5.023, 10.403, 13.773], [2.768, 2.522, 20.57], [8.818, 10.253, 11.587], [0.314, 9.382, 14.171], [9.256, 7.645, 15.977], [8.298, 2.804, 15.646], [9.008, 5.095, 12.066], [1.07, 4.159, 15.595], [3.113, 3.934, 14.042], [5.596, 7.211, 10.379], [1.227, 8.899, 17.133], [4.284, 5.184, 19.49], [1.529, 1.033, 18.457], [1.63, 4.499, 12.286], [5.761, 5.819, 17.212], [6.307, 8.582, 16.429], [9.924, 1.278, 13.399], [3.405, 7.176, 20.09]]}, "structure_after_r2SCAN": {"cell_angstrom": [10.5, 10.5, 30.0], "elements": "O O O Si O O O Si Si Si O O O O Si O O O O O O O O O O Si Si O O O Si Si O Si O O Si O O O Si Si Si O Si O O Si O O O O O O O O Si O Si O O Si Si O Si O Si Si O Si O O O Hf O O Hf O O Hf O O O Hf O O Hf Hf Hf O O Hf Hf O O O Hf Hf O O O O O O O Hf O Hf Hf Hf O O O O O O O Hf O O Hf O O Hf O Hf O O O Hf Hf O Hf O O O O O O O O Hf Hf O La O O O O La Ba O La Ba Ba O O O Ba O O La", "tags": "100111011010110110000010100110101110001000001010011100100010110000110111221221111112122221112211212222122111121212221111221121111111212112222121111111111111111111", "positions_angstrom": [[6.862, 9.173, 12.389], [8.244, 7.063, 5.288], [1.873, 1.411, 7.107], [2.24, 4.484, 10.76], [10.751, 6.566, 13.535], [2.263, 6.042, 10.237], [1.326, 9.439, 7.376], [5.124, 1.803, 16.252], [10.425, 2.943, 9.605], [7.905, 9.722, 8.583], [6.794, 4.08, 12.274], [9.821, 8.393, 6.566], [4.926, 0.181, 16.389], [1.168, 0.727, 15.542], [4.308, 3.884, 6.496], [1.225, 0.379, 11.587], [5.896, 2.818, 10.153], [9.495, 9.501, 8.913], [7.973, 9.884, 5.372], [5.726, 4.216, 5.773], [7.394, 2.097, 5.64], [3.8, 10.243, 7.601], [9.051, -0.061, 15.438], [7.485, 3.846, 7.689], [7.523, 5.803, 9.626], [7.238, 3.66, 6.076], [0.405, 1.994, 6.856], [1.439, 3.461, 9.77], [4.772, 2.334, 12.693], [1.698, 5.361, 7.843], [3.987, 7.222, 14.9], [2.68, 9.256, 8.224], [3.812, 4.1, 10.618], [2.341, 9.704, 11.406], [9.965, 2.228, 10.992], [7.784, 0.582, 7.702], [1.443, 4.853, 6.312], [3.001, 4.612, 5.802], [6.972, 1.257, 11.945], [8.394, 4.509, 5.298], [8.338, 4.94, 8.547], [3.43, 1.327, 7.496], [1.965, 6.646, 8.782], [0.536, 7.417, 8.839], [7.513, 10.289, 11.458], [4.382, 4.26, 8.1], [9.486, 4.231, 9.486], [0.031, 8.687, 7.969], [7.431, 8.528, 7.544], [2.456, 9.544, 9.792], [3.706, 10.086, 12.095], [4.82, 8.042, 13.818], [0.649, 3.451, 6.219], [0.347, 5.81, 5.509], [7.067, 9.858, 9.933], [4.195, 2.248, 6.409], [9.213, 5.822, 5.824], [9.158, 5.789, 7.451], [6.09, 2.716, 11.819], [9.852, 1.128, 5.976], [5.528, 2.728, 17.534], [10.249, 0.895, 11.889], [8.248, 0.815, 6.148], [3.086, 7.684, 8.163], [8.273, 8.459, 6.129], [10.147, 2.132, 8.252], [1.189, 7.868, 13.492], [4.54, 3.262, 9.418], [3.798, 1.894, 8.969], [10.476, 0.113, 14.671], [1.752, 8.289, 12.027], [4.293, 5.629, 14.796], [9.718, 0.696, 22.339], [5.794, 9.533, 23.04], [4.99, 0.602, 19.277], [4.52, 2.39, 24.237], [5.994, 5.853, 22.727], [10.303, 2.127, 17.55], [10.047, 7.509, 21.909], [4.755, 2.996, 19.367], [9.312, 4.208, 14.274], [0.712, 5.97, 17.269], [0.709, 2.107, 20.687], [3.414, 7.416, 23.984], [5.894, 7.486, 18.919], [1.626, 4.066, 22.544], [5.888, 2.32, 22.697], [8.348, 0.653, 23.875], [0.956, 6.062, 22.527], [7.17, 9.777, 18.391], [10.019, 9.752, 17.89], [5.356, 9.108, 17.64], [3.174, 4.069, 23.846], [3.975, 9.371, 24.432], [9.466, 3.572, 22.078], [7.572, 6.639, 21.568], [0.555, 2.264, 22.804], [3.005, 0.264, 19.863], [6.593, 7.802, 23.529], [7.442, 5.641, 24.224], [4.38, 3.973, 22.201], [6.908, 4.039, 22.32], [6.335, 1.984, 15.189], [9.308, 9.174, 23.837], [1.719, 8.011, 23.074], [1.678, 3.774, 20.097], [1.162, 9.887, 20.448], [6.955, 0.399, 20.082], [10.343, 0.681, 19.148], [8.569, 7.275, 23.398], [4.136, 7.719, 16.464], [9.716, 2.323, 24.356], [2.36, 7.516, 14.595], [2.043, 2.399, 24.409], [2.144, 5.824, 24.288], [1.698, 0.407, 22.868], [7.714, 4.814, 19.136], [7.604, 7.992, 20.029], [8.556, 1.685, 19.571], [6.35, 2.447, 20.542], [10.805, 9.503, 22.275], [4.447, 7.443, 22.325], [8.712, 9.636, 20.445], [1.656, 2.377, 16.798], [6.731, -0.29, 24.615], [8.319, 3.504, 20.378], [8.713, 7.39, 18.454], [2.454, 3.511, 18.306], [6.164, 9.166, 20.995], [9.575, 5.593, 18.283], [10.402, 5.518, 15.36], [10.213, 4.314, 19.694], [8.48, 3.967, 23.722], [3.632, 2.303, 15.778], [7.011, 0.592, 22.31], [1.859, 5.795, 20.692], [8.86, 4.76, 16.661], [7.241, 2.406, 24.205], [9.872, 5.699, 23.734], [4.397, 0.594, 22.361], [4.599, 5.681, 24.246], [8.581, 8.809, 16.757], [3.273, 0.789, 24.008], [3.52, 8.974, 18.9], [5.276, 10.373, 13.682], [3.232, 2.269, 20.41], [9.131, 10.298, 11.522], [0.459, 9.212, 14.043], [9.565, 7.418, 15.833], [8.633, 2.561, 15.606], [9.184, 5.056, 11.977], [1.287, 3.867, 15.473], [3.278, 3.746, 13.907], [5.834, 6.802, 11.416], [1.628, 8.625, 17.02], [4.653, 4.928, 19.364], [1.942, 0.782, 18.326], [1.727, 4.377, 12.247], [6.138, 5.625, 17.05], [6.698, 8.335, 16.32], [10.114, 1.226, 13.482], [3.851, 6.958, 20.013]]}, "run_times": ["melt and quench of 2 cells with the learned potential PET-MAD, 64 runs (162 atoms): 1,986 to 5,332 s each on 4 vCPUs (AMD EPYC, Intel Xeon).", "r²SCAN relaxation, 128 runs (162 atoms): 138 to 1,000 s each on 16 vCPUs (AMD EPYC, Intel Xeon).", "HSE06 single point, 4 runs (162 atoms): 457 to 751 s each on 16 vCPUs (AMD EPYC)."]}